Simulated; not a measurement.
{"formula": "SrNiRhP2", "space_group": "I-4m2", "property": "plasma frequency and Fermi velocity", "method": {"name": "r²SCAN", "program": "The DFT code and BoltzTraP2 26.3.1", "known_error": "In our tests on 28 metals, its plasma frequencies missed the measured ones by 13% in the median and were mostly too high, most of all in the magnets Fe and FeSn, at 1.7 and 2.6 times the measured."}, "notes": ["BoltzTraP2 interpolated the bands from 210 irreducible k-points. The sums over the Fermi surface are at 300 K, without spin–orbit coupling. The plasma frequency is Drude's, unscreened. All electrons are taken to have one mean free path λ, which isn't calculated. Correlations that make electrons heavier are left out."], "values": {"plasma_frequency_eV": 4.49, "rms_fermi_velocity_1e5_m_per_s": 4.35, "resistivity_times_mean_free_path_1e-16_ohm_m2": 11.4, "lowest_plasma_frequency_eV": 3.26, "highest_plasma_frequency_eV": 5.0, "resistivity_times_mean_free_path_along_best_axis_1e-16_ohm_m2": 8.91, "resistivity_times_mean_free_path_along_worst_axis_1e-16_ohm_m2": 25.5}, "structure": {"cell": {"a": 3.926, "c": 11.552}, "sites": [["Sr", "2a", 0, 0, 0], ["Ni", "2c", 0, 0.5, 0.25], ["Rh", "2d", 0, 0.5, 0.75], ["P", "4e", 0, 0, 0.353]], "relaxed_in": "r²SCAN", "starting_structure": "a calculated one from the Alexandria database"}, "ground_state": {"method": "r²SCAN", "program": "dft", "energy_above_hull_meV_per_atom": 68, "magnetic_order": "none"}, "notes_on_the_results": {"notes": ["The plasma frequency is 5.00 eV in the ab plane and 3.26 along c, with a root mean square of 4.49. On their own k-mesh, these sums have 0.73 states per eV and atom at the Fermi level.", "The resistivity times λ is 8.91 × 10⁻¹⁶ Ω m² in the ab plane and 25.5 along c, with a harmonic mean of 11.4."]}, "run_times": {"this_property": ["r²SCAN single point with band energies, 3 runs (5 atoms, 512 k-points): from 11 s (bands at 87 k-points) to 27 s (bands at 320 k-points) on 4 vCPUs (AMD EPYC), summing to 56 s.", "BoltzTraP2, band interpolation and Boltzmann transport, 2 runs (5 atoms, 5 bands): 7 s (210 irreducible k-points) and 8 s (87 irreducible k-points) on 4 vCPUs (Intel Xeon).", "Together these used 4.7 vCPU-minutes."]}}